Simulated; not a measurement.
{"formula": "YBiPdSe3", "space_group": "Cmcm", "property": "orbital make-up of the electronic states", "method": {"name": "r²SCAN+rVV10, with Löwdin's projections of the states", "program": "our DFT code", "known_error": "In our tests on 61 crystals, our DFT code and VASP agreed within 0.05 eV on a centre and 1 point on a share nine times in ten, but another choice of orbitals often changes a share by 10 to 60% of itself, and typically moves a centre by 0.1 eV, or by 0.3 for an early metal's d and 0.7 for a metal's p."}, "notes": ["Our DFT code projects the states on free atoms' orbitals, made orthogonal by Löwdin's method, and our own script averages over energy, so counts and shares are approximate.", "A shell's centre is the mean energy of the middle 80% of its filled states, over all its element's atoms, and its marks are the means around their 10% and 90% points. Its count includes its share of the bonds, so a formally empty shell has one too.", "Energies are from the Fermi level, and states are counted down to −12 eV, or −17 for Y 4d, Bi 6s, Bi 6p and Se 4p. A shell may have gaps between its marks, so its centre is a mean and needn't be a level. Weight in a distant band can pull a mark far out, and the centre too.", "Densities of states are of both spins, and are converged to about 5%, except beside narrow peaks and in dips. Those at the Fermi level are averaged over about 0.1 eV, so beside a steep edge they take in its tail.", "The rest of the states lies in shells that aren't named, such as most elements' outer s, or in no orbital, as between the atoms. Most metals' empty p shells aren't projected on, so their neighbours' counts and shares take in part of that weight.", "The d shell of Y is wide enough to take in part of the neighbours' states, so its weight in the filled states and at the Fermi level can be too high.", "These states are calculated without spin–orbit coupling, which would split Bi 6p and Se 4p."], "caution": "The crystal's structure or ground state is in some doubt; see the notes after the results.", "values": {"filled_shells": {"Y 4d": {"electrons_per_atom": 1.9, "centre_eV": null, "lower_mark_eV": null, "upper_mark_eV": -1.4}, "Bi 6s": {"electrons_per_atom": 1.9, "centre_eV": -11.31, "lower_mark_eV": -13.6, "upper_mark_eV": -5.7}, "Bi 6p": {"electrons_per_atom": 2.4, "centre_eV": null, "lower_mark_eV": null, "upper_mark_eV": -1.5}, "Pd 4d": {"electrons_per_atom": 9.1, "centre_eV": -3.46, "lower_mark_eV": -5.0, "upper_mark_eV": -1.5}, "Se 4p": {"electrons_per_atom": 4.6, "centre_eV": -3.2, "lower_mark_eV": -5.3, "upper_mark_eV": -1.1}}, "states_at_the_fermi_level_per_eV_per_atom": 0.041, "mean_states_per_eV_per_atom_in_ranges_from_the_fermi_level": {"−1.5 to 0 eV": 0.41, "−0.3 to 0 eV": 0.067, "0 to 0.3 eV": 0.038, "0 to 1.5 eV": 0.37}, "shares_at_the_fermi_level_percent": {"Se 4p": 58, "Pd 4d": 20, "Bi 6p": 15, "Y 4d": 3, "Bi 6s": 1, "the rest": 3}, "states_at_the_fermi_level_per_eV_per_atom_of_its_element": {"Y 4d": 0.007, "Bi 6s": 0.002, "Bi 6p": 0.037, "Pd 4d": 0.049, "Se 4p": 0.047}}, "structure": {"cell": {"a": 3.961, "b": 13.757, "c": 10.749}, "sites": [["Y", "4a", 0, 0, 0], ["Bi", "4c", 0, 0.1967, 0.25], ["Pd", "4c", 0, 0.5546, 0.25], ["Se", "4c", 0, 0.9256, 0.25], ["Se", "8f", 0, 0.3527, 0.5429]], "relaxed_in": "r²SCAN+rVV10", "starting_structure": "a calculated one from the Open Quantum Materials Database"}, "ground_state": {"method": "r²SCAN+rVV10", "program": "our DFT code", "energy_above_hull_meV_per_atom": 105, "magnetic_order": "none"}, "notes_on_the_results": {"notes": ["Part of Y 4d lies far down, among the s bands, which pull its lower mark down to −11.9 eV, and can pull its centre too, which comes out at −3.87 eV, so neither is given as a value.", "Part of Bi 6p lies far down, among the s bands, which pull its lower mark down to −8.4 eV, and can pull its centre too, which comes out at −4.09 eV, so neither is given as a value.", "Within 1.5 eV of the Fermi level the density of states, per eV and atom and averaged over about 0.1 eV, is highest (0.77) at −1.05 eV. Within 1.5 eV of the Fermi level it is lowest (0.030) at +0.05 eV.", "The remaining notes are on the crystal's structure and ground state.", "The ground state's bands, in r²SCAN+rVV10, touch or overlap only slightly, and that functional can close a real gap.", "Spin–orbit coupling takes the ground state's density of states at the Fermi level from 0.04 to 0.08 per eV per atom."]}, "run_times": {"this_property": ["Our DFT code, r²SCAN+rVV10 single point with density of states (12 atoms, 324 k-points, 1,734-point k-mesh for the density of states): 69 s on 16 vCPUs (Intel Xeon)."]}}